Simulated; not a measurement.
{"formula": "RbLiErCl5", "space_group": "C2/c", "property": "relaxed structure and formation energy", "method": {"name": "r²SCAN+rVV10", "program": "our DFT code"}, "notes": ["A learned potential took the relaxation's first steps, and DFT finished it. No distortion of lower symmetry was looked for, except any that an order of spins or orbitals brings, so the crystal may be unstable against one.", "The hull is built from a list of measured and predicted phases of these elements, in the same method. Most of those were relaxed by a learned potential and then loosely by DFT, which in a few left the potential's cell as it was.", "A label such as Cl1 counts that element's sites, in the structure's order.", "The formation energy is relative to bcc Rb, bcc Li, hcp Er (taken without spin, though weak 5d moments would lower that metal by about 20 meV per atom in r²SCAN with 4f frozen) and Cl₂ molecules.", "Our list of phases has no other structure of this formula, so none was compared.", "Er is calculated as trivalent, with its 4f electrons held in the core, so their moment and levels are left out. Its PAW file is pslibrary's, regenerated with an added f projector that was set by agreement with VASP.", "Holding 4f in the core leaves false steps in formation energy from one lanthanide to the next. The energy above the hull mostly cancels these steps. A frozen 4f shell overstates the lanthanides' contraction. In our r²SCAN tests against measured cells, insulators' volumes were typically 2% too large with Pr or Nd and 1 to 2% too small with Dy to Tm, against 0.5% too large with Y, La or Lu.", "The gap in r²SCAN+rVV10 is usually too narrow, but the 4f levels that are left out, above all Pr's and Tb's, can really lie inside a wide gap, and make the real one narrower still."], "values": {"formation_energy_eV_per_atom": -2.467, "energy_above_hull_meV_per_atom": 38, "band_gap_eV": 5.53, "gap_is_direct": true, "least_direct_gap_eV": 5.53, "density_g_per_cm3": 3.16, "volume_Å3_per_atom": 28.66, "magnetic_order_without_4f_moments": "none", "dimensions_of_bonding": 3, "is_polar": false, "nearest_neighbours_Å": {"Li–Cl": 2.35, "Er–Cl": 2.6, "Rb–Cl": 3.21}, "neighbours": {"Rb": "9 Cl (5 at 3.21 to 3.26 and 4 at 3.69 to 4.05 Å) and 1 Li at 3.98 Å", "Li": "4 Cl (2 at 2.35 and 2 at 2.41 Å) [LiCl₄ tetrahedron, angles 101 to 118°]", "Er": "6 Cl (4 at 2.60 and 2 at 2.61 Å) [ErCl₆ octahedron, angles 85 to 95°]", "Cl1": "2 Er at 2.60 Å (138° apart) and 1 Rb at 3.21 Å", "Cl2": "1 Li at 2.35 Å, 1 Er at 2.60 Å and 2 Rb at 3.21 and 3.69 Å", "Cl3": "1 Li at 2.41 Å, 1 Er at 2.61 Å and 2 Rb at 3.26 and 4.05 Å"}, "lowest_mixture_of_other_formulas": [{"formula": "RbEr2Cl7", "space_group": "Pnma", "share_of_atoms": 0.417, "formation_energy_eV_per_atom": -2.671, "structure_is_from": "the Materials Project"}, {"formula": "Rb2LiErCl6", "space_group": "Fm-3m", "share_of_atoms": 0.417, "formation_energy_eV_per_atom": -2.491, "structure_is_from": "the Materials Project"}, {"formula": "LiCl", "space_group": "Fm-3m", "share_of_atoms": 0.167, "formation_energy_eV_per_atom": -2.126, "structure_is_from": "the Materials Project"}], "energy_above_that_mixture_meV_per_atom": 38}, "structure": {"cell": {"a": 8.575, "b": 11.824, "c": 9.684, "beta": 110.92}, "sites": [["Rb", "4e", 0, 0.3508, 0.25], ["Li", "4e", 0, 0.6877, 0.25], ["Er", "4a", 0, 0, 0], ["Cl", "4e", 0, 0.0794, 0.25], ["Cl", "8f", 0.1073, 0.1992, 0.6055], ["Cl", "8f", 0.194, 0.4299, 0.9369]], "relaxed_in": "r²SCAN+rVV10", "before_relaxation": {"source": "a calculated one from the Alexandria database", "space_group": "C2/c", "cell": {"a": 8.993, "b": 12.137, "c": 10.018, "beta": 113.73}, "sites": [["Rb", "4e", 0, 0.3406, 0.25], ["Li", "4e", 0, 0.6901, 0.25], ["Er", "4a", 0, 0, 0], ["Cl", "4e", 0, 0.0696, 0.25], ["Cl", "8f", 0.0978, 0.1984, 0.6025], ["Cl", "8f", 0.1985, 0.4355, 0.9179]]}}, "notes_on_the_results": {"notes": ["Through its 4 Cl, Li shares corners with 4 Er. Through its 6 Cl, Er shares corners with 4 Li and 2 Er (Er–Cl–Er 138°). That count leaves out Rb.", "No moments survive from a start with parallel spins.", "The band gap is direct, at Γ."], "on_the_method": {"known_error": "On compounds with a large volume per atom in our tests, it missed measured formation enthalpies by 0.06 eV per atom and volumes by 1.7% on average. Its competing phases and elements may have used any of our builds. Put on one zero, their energies agreed within 0.13 meV per atom in nine of ten, but about one magnetic run in fifty ended in another state."}}, "run_times": {"relaxation_and_ground_state": ["The learned potential PET-OMat, first guess at the structure, which DFT may not use (16 atoms): 6 s on 4 vCPUs (AMD EPYC).", "Our DFT code, r²SCAN+rVV10 single point, 2 runs (16 atoms): 4 s (3×3×3 k-mesh, spin-polarised) and 13 s (100 k-points) on 16 vCPUs.", "Our DFT code, r²SCAN+rVV10 relaxation (16 atoms, 3×3×3 k-mesh, 6 steps): 11 s on 16 vCPUs (Intel Xeon).", "Our DFT code, r²SCAN+rVV10 single point with band energies (16 atoms, 24 k-points, bands at 55 k-points): 10 s on 16 vCPUs (Intel Xeon).", "Our DFT code, r²SCAN+rVV10 single point with band energies (16 atoms, 24 k-points, bands at 5 k-points): 21 s on 4 vCPUs (Intel Xeon).", "Together these used 12 vCPU-minutes."]}}